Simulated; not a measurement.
{"step": "Ge–H + NH₃ → Ge–NH₂ + H₂", "site": "a dangling bond on Ge, backed by two Si and one Ge", "place": "0.5 Å into the Si₀.₅Ge₀.₅ from interface 2, relaxed Si₀.₅Ge₀.₅(001) under SiO₂", "stack": "SiO₂ on relaxed Si₀.₅Ge₀.₅(001)", "series": ["a molecule that takes the H off one passivated site (at H109, a dangling bond on Ge, backed by two Si and one Ge) in a stack of SiO₂ on relaxed Si₀.₅Ge₀.₅(001), by the molecule"], "model": "The clean cell has 212 atoms and is 11.1 × 11.1 Å in the plane. It repeats 18 Å of Si₀.₅Ge₀.₅ and 12 Å of amorphous SiO₂, with no vacuum. In the plane the Si₀.₅Ge₀.₅ has r²SCAN's lattice constant (a = 5.550 Å). The alloy is ordered, but its atoms that bond to the film's anions are all Si, and those that bear H are Ge. Its band edges are those of a 16-atom cell, which in r²SCAN lay within 0.06 eV (about 10% of the gap) of the mean of six random 64-atom ones. The film is one small, fully bonded network of about 2.2 g/cm³, which stands in for the glass. The channel's atoms with one, two and three bonds to O number 5, 2 and 1 at interface 1, and 4, 3 and 2 at interface 2. The cell is one of 48 networks that were annealed by switching bonds under a model of springs, with four H atoms on chosen sorts of site. The learned potential PET-MAD relaxed the lowest, and r²SCAN chose among eight for a low energy, a clean gap, a small field in the channel and a usual density. The cell was aged until 47 anneals and pushes with PET-MAD proposed nothing that r²SCAN put 0.01 eV lower. r²SCAN then relaxed its atoms and its period. A real interface has many local structures, and this is only one.", "method": "Plane-wave PAW DFT in our DFT code, with waves that fade out about a cutoff of 510 eV and end at 561, the one k-point (¼, ¼, ¼) and 0.01 eV of Gaussian smearing. A model of springs sketched routes for this step, with its possible partners and the sides from which they meet. PET-MAD and another learned potential followed those, and proposed 5 routes. The meta-GGA r²SCAN took a single point at each one's top, and relaxed the ends of the lowest 4, with all atoms free in a fixed lattice. It ran a climbing-image nudged elastic band of five inner images on 2 of them, and the one with about the lowest top is given, with a preference for the named bonds and for low ends. The screened hybrid HSE06 then relaxed that route's ends and band again. The values in the double range-separated hybrid HISS are single points on HSE06's structures. The values in r²SCAN+rVV10 and the GGA RPBE are single points on r²SCAN's structures. The periodic images of each stage's fitted dipole are removed by this study's own model of layered dielectrics. Every functional's start, top and end were solved with a search for lower electronic states. This is one step at one site of one model, and another mechanism can be lower. The energies have no vibrations, tunnelling or temperature.", "known_errors": "Against 10 measured activation energies of H₂'s reaction with dangling bonds and of the H's loss, with zero-point terms, HSE06 was 0.35 eV off on average (16% of their size). That missed our marks, but beat predicting no change between like cases. The others' mean misses were: HISS 0.36 eV (17%), r²SCAN 0.39 eV (18%). At the Si and Ge of a channel, its barriers counted from H₂ in the gas were on average 0.33 eV too low (21%), and its energies to free an H atom 0.48 eV too high (18%). Some of the measured barriers count from H₂ dissolved in the oxide, which could move that first error by 0.1 eV (6%) either way. Those are all in Si, SiGe, SiC or SiO₂, and no other material's, passivant's or step's energy was checked. In 162 cases drawn at random, a wider search from another seed found a top over 0.1 eV lower in r²SCAN for 11, by up to 1.05 eV (65% of its barrier). In 124 cases, VASP's r²SCAN barrier on the same structures differed by 0.01 eV on average (0.9%).", "notes": ["In HSE06 the step between the relaxed ends differs from its name, as Si135–N214 also breaks.", "In HSE06 and r²SCAN the program warned that an end may lie above its minimum, which would make the barrier from it too low.", "In r²SCAN the path dips at least 0.13 eV under its start on that side of the top, so the barrier from that dip is higher.", "The two paths differ in whether Si135–N214 changes, so some of the functionals' spread may come from that."], "conventions": "The reaction energy is the end's less the start's. Each is this route's own local minimum, with the reactants or the products side by side, and their lowest form can lie well under it. Atoms keep their numbers in the clean stack, but for added ones and the site's own H, which follow those, and z runs across the layers. Each near atom is given in one periodic image, so a bond may cross the cell's edge. An IAO charge is an atom's charge in our DFT code's intrinsic atomic orbitals.", "bonds_in_HSE06": {"broken": ["Ge3–H213", "Si135–N214", "N214–H217"], "formed": ["Ge3–N214", "H213–H217"]}, "barrier_eV": {"HSE06": 1.52, "HISS": 1.63, "r²SCAN": 1.44, "r²SCAN+rVV10": 1.45, "RPBE": 1.41}, "reverse_barrier_eV": {"HSE06": 0.25, "HISS": 0.36, "r²SCAN": 0.25, "r²SCAN+rVV10": 0.25, "RPBE": 0.22}, "reaction_energy_eV": {"HSE06": 1.26, "HISS": 1.28, "r²SCAN": 1.19, "r²SCAN+rVV10": 1.2, "RPBE": 1.2}, "eV over the neutral passivated site alone and NH₃ in the gas": {"start": {"HSE06": 0.19, "HISS": 0.15, "r²SCAN": 0.0, "r²SCAN+rVV10": -0.26, "RPBE": 0.69}, "top": {"HSE06": 1.7, "HISS": 1.79, "r²SCAN": 1.44, "r²SCAN+rVV10": 1.19, "RPBE": 2.11}, "end": {"HSE06": 1.45, "HISS": 1.43, "r²SCAN": 1.19, "r²SCAN+rVV10": 0.93, "RPBE": 1.89}}, "agreement_of_the_functionals": {"spread_of_the_barrier": "0.22 eV, or 14% of HSE06's barrier", "all_give_the_reaction_energy_one_sign": true}, "paths": {"HSE06": {"distance_along_it_angstrom": [0.0, 2.37, 6.07, 8.96, 13.14, 16.27, 17.41], "uncorrected_energy_eV": [0.0, -0.02, 0.02, 0.27, 0.83, 1.51, 1.26], "lengths_angstrom": {"Ge3–H213": [1.53, 1.53, 1.53, 1.53, 2.63, 3.03, 3.04], "Ge3–N214": [5.01, 4.64, 3.43, 2.97, 2.04, 1.88, 1.85], "Si135–N214": [2.09, 3.54, 3.7, 4.11, 5.69, 6.3, 6.02], "H213–H217": [3.89, 3.91, 3.31, 3.24, 3.01, 0.89, 0.75], "N214–H217": [1.01, 1.01, 1.01, 1.01, 1.02, 1.43, 2.03]}}, "r²SCAN": {"distance_along_it_angstrom": [0.0, 0.85, 5.03, 8.04, 11.79, 14.91, 16.23], "uncorrected_energy_eV": [0.0, -0.11, -0.13, 0.31, 0.97, 1.45, 1.19], "lengths_angstrom": {"Ge3–H213": [1.53, 1.53, 1.54, 1.52, 2.38, 3.05, 3.11], "Ge3–N214": [4.78, 4.49, 3.14, 2.85, 2.07, 1.89, 1.86], "H213–H217": [3.65, 3.73, 2.71, 3.12, 2.88, 0.89, 0.74], "N214–H217": [1.01, 1.01, 1.02, 1.01, 1.02, 1.45, 2.07]}}}, "hydrogen's_vibrations_in_r²SCAN": {"moving_atoms_with_all_others_held": ["H213", "H217"], "harmonic_modes_per_cm": {"start": [549, 625, 759, 1222, 2107, 3455], "top": ["311i", 681, 988, 1241, 1321, 2217], "end": [291, 524, 582, 636, 745, 4323]}, "zero_point_energy_to_add_eV": {"barrier": {"H": -0.141, "D": -0.099}, "reverse_barrier": {"H": -0.04, "D": -0.029}, "reaction_energy": {"H": -0.1, "D": -0.071}}}, "rates": {"about": "Estimates as (kT/h) exp(−barrier/kT), with any zero-point term above, and with no entropy or tunnelling. They are for atoms that already lie as at that end, so the supply of a reactant isn't in them. A barrier under 0.15 eV has none, nor has a path with no top between its ends, or an end that is held or that lies over a dip. The isotope ratio is from the harmonic partition functions of the modes above. An error of 0.1 eV is a factor of 18 at 125 °C, and of 6 at 400 °C.", "forward at 125 °C": {"log10_per_second": {"HSE06": -4.5, "HISS": -5.9}, "spread_in_decades": 1.4, "rate_over_that_with_D_for_every_moving_H": 3.9}, "forward at 400 °C": {"log10_per_second": {"HSE06": 2.8, "HISS": 2.0}, "spread_in_decades": 0.8, "rate_over_that_with_D_for_every_moving_H": 2.4}, "reverse at 125 °C": {"log10_per_second": {"HSE06": 10.3, "HISS": 8.9, "r²SCAN": 10.3, "r²SCAN+rVV10": 10.3, "RPBE": 10.6}, "spread_in_decades": 1.7, "rate_over_that_with_D_for_every_moving_H": 2.3}, "reverse at 400 °C": {"log10_per_second": {"HSE06": 11.6, "HISS": 10.8, "r²SCAN": 11.6, "r²SCAN+rVV10": 11.6, "RPBE": 11.8}, "spread_in_decades": 1.0, "rate_over_that_with_D_for_every_moving_H": 2.0}}, "electrons_in_HSE06": {"gap of Si₀.₅Ge₀.₅, eV": 0.93, "start": {"iao_charges": {"H213": -0.04, "N214": -0.74, "H215": 0.32, "H216": 0.32, "H217": 0.32, "Ge3": -0.04}}, "top": {"iao_charges": {"H213": -0.18, "N214": -0.77, "H215": 0.32, "H216": 0.3, "H217": 0.18, "Ge3": 0.24}}, "end": {"iao_charges": {"H213": -0.06, "N214": -0.85, "H215": 0.3, "H216": 0.29, "H217": 0.06, "Ge3": 0.29}}}, "ends_in_HSE06": {"start": [{"atom": "H213", "bonds_angstrom": {"Ge3": 1.528}}, {"atom": "N214", "bonds_angstrom": {"H217": 1.013, "H215": 1.014, "H216": 1.014, "Si135": 2.09}, "bond_angles_degrees": [106.3, 108.1, 108.7, 110.0, 111.7, 112.0]}, {"atom": "H215", "bonds_angstrom": {"N214": 1.014}}, {"atom": "H216", "bonds_angstrom": {"N214": 1.014}}, {"atom": "H217", "bonds_angstrom": {"N214": 1.013}}, {"atom": "Ge3", "bonds_angstrom": {"H213": 1.528, "Si108": 2.339, "Si12": 2.404, "Ge11": 2.474}, "bond_angles_degrees": [97.6, 107.6, 107.8, 108.2, 115.8, 118.8]}], "end": [{"atom": "H213", "bonds_angstrom": {"H217": 0.749}}, {"atom": "N214", "bonds_angstrom": {"H216": 1.008, "H215": 1.01, "Ge3": 1.847}, "bond_angles_degrees": [108.5, 110.6, 115.0]}, {"atom": "H215", "bonds_angstrom": {"N214": 1.01}}, {"atom": "H216", "bonds_angstrom": {"N214": 1.008}}, {"atom": "H217", "bonds_angstrom": {"H213": 0.749}}, {"atom": "Ge3", "bonds_angstrom": {"N214": 1.847, "Si108": 2.333, "Si12": 2.399, "Ge11": 2.523}, "bond_angles_degrees": [96.5, 104.6, 106.0, 111.4, 116.5, 122.2]}]}, "near_atoms_in_HSE06_angstrom": {"start": {"H217": [-0.07, -2.84, -3.69], "H213": [0.45, -1.22, -0.2], "N214": [-0.46, -2.77, -4.62], "H215": [-0.6, -1.79, -4.83], "H216": [-1.37, -3.22, -4.59], "O110": [1.27, 1.45, 0.3], "Si10": [0.43, 1.93, 1.66], "Ge3": [-0.58, -2.2, 0.36], "O200": [-1.67, 0.01, -1.93], "Ge11": [-2.16, -0.95, 1.8], "Si4": [2.73, 1.13, -0.35], "O111": [3.1, -0.33, 0.27], "O144": [-2.43, 1.94, 0.18], "Si19": [-0.73, 0.4, 3.15], "O177": [0.62, 0.09, -3.23], "Si1": [-1.32, 3.06, 0.61], "Si122": [-0.85, 0.73, -3.12], "Si8": [-3.44, 0.75, 0.67], "O208": [-0.78, 3.78, -0.75], "Si108": [-2.16, -3.12, -1.1], "Si118": [2.22, 0.38, -3.42], "Si15": [3.59, -1.2, 1.57], "Si12": [0.59, -3.77, 1.75], "O173": [-1.63, 0.42, -4.51], "O210": [3.03, -0.99, -3.73], "O163": [-2.98, -3.93, 0.03], "O211": [-1.77, -4.18, -2.27], "O194": [2.63, -3.46, -2.96], "Si7": [4.36, -3.2, 0.61], "Si125": [3.01, -2.54, -4.25], "O149": [1.9, -2.64, -5.4], "Si131": [-2.83, -5.14, -3.04], "O166": [-2.55, -4.93, -4.62], "Si135": [0.78, -3.64, -6.06], "O160": [0.5, -5.04, -5.27], "O153": [-0.32, -3.0, -7.1], "O184": [-2.85, -2.29, -7.02], "Si130": [-3.26, -5.18, -6.05]}, "top, those over 0.1 Å from the start": {"H217": [0.0, 0.0, 0.0], "H213": [-0.48, 0.65, 0.39], "N214": [0.56, -1.22, -0.49], "H215": [0.48, -1.25, -1.49], "H216": [1.54, -1.31, -0.23], "O110": [1.53, 1.71, 0.27], "Si10": [0.41, 1.82, 1.51], "Ge3": [-0.65, -2.38, 0.36], "Si4": [2.9, 1.2, -0.41], "O144": [-2.51, 2.0, 0.14], "O173": [-1.67, 0.49, -4.57], "O210": [2.92, -1.01, -3.82], "Si125": [2.85, -2.57, -4.25], "O149": [1.61, -2.75, -5.27], "O166": [-2.58, -5.03, -4.66], "Si135": [0.86, -3.82, -6.22], "O160": [0.41, -5.08, -5.33], "O153": [-0.39, -3.08, -6.92]}, "end, those over 0.1 Å from the start": {"H217": [-0.21, 0.25, -0.18], "H213": [-0.81, 0.65, 0.0], "N214": [0.76, -1.48, -0.64], "H215": [0.63, -1.58, -1.64], "H216": [1.7, -1.76, -0.41], "O110": [1.48, 1.57, 0.41], "Ge3": [-0.57, -2.37, 0.28], "O200": [-1.71, -0.09, -2.09], "Ge11": [-2.08, -0.95, 1.72], "Si4": [2.84, 1.15, -0.37], "O111": [3.26, -0.29, 0.25], "O177": [0.58, 0.19, -3.33], "Si122": [-0.91, 0.76, -3.21], "Si108": [-2.24, -3.14, -1.16], "O173": [-1.7, 0.55, -4.61], "O210": [2.91, -1.01, -3.79], "O211": [-1.83, -4.14, -2.36], "Si125": [2.85, -2.57, -4.23], "O149": [1.61, -2.76, -5.24], "O166": [-2.6, -5.11, -4.64], "Si135": [0.86, -3.82, -6.19], "O160": [0.41, -5.09, -5.32], "O153": [-0.38, -3.08, -6.89], "Si130": [-3.37, -5.16, -6.05]}}, "other_routes_in_r²SCAN": ["Its top lies 0.66 eV over the given one's, and in it Si7–N214 also breaks."], "run_times": ["r²SCAN relaxation in our DFT code (212 atoms): 49 s on 16 vCPUs (AMD EPYC).", "r²SCAN single point with a search for lower states in our DFT code (212 atoms): 142 s on 16 vCPUs (AMD EPYC).", "sketches of the reaction's routes from a model of springs: 4 s on 2 vCPUs (AMD EPYC).", "searches for saddles and their ends with a learned potential, and not DFT (216 atoms): 187 s on one shared H100.", "r²SCAN single point in our DFT code, 5 runs (216 atoms): 39 to 69 s each on 16 vCPUs (AMD EPYC, AMD EPYC 9755, Intel Xeon 6975P-C).", "r²SCAN relaxation of a reaction's end in our DFT code, 4 runs (216 atoms): 98 to 341 s each on 16 vCPUs (AMD EPYC, Intel Xeon, Intel Xeon 6975P-C).", "search of the reaction's routes with the learned potential PET-MAD (216 atoms): 904 s on 16 vCPUs (AMD EPYC).", "r²SCAN relaxation of a reaction's end in our DFT code, 6 runs (216 atoms): 9 to 14 s each on one H100.", "r²SCAN elastic band in our DFT code, 2 runs (216 atoms): 87 to 130 s each on one H100.", "r²SCAN single point with a search for lower states in our DFT code, 3 runs (216 atoms): 11 to 12 s each on one H100.", "HSE06 relaxation in our DFT code (212 atoms): 384 s on 16 vCPUs (AMD EPYC).", "HSE06 single point with a search for lower states in our DFT code, 4 runs (212 to 216 atoms): 34 to 36 s each on one H100.", "HSE06 relaxation of a reaction's end in our DFT code, 2 runs (216 atoms): 24 to 25 s each on one H100.", "HSE06 elastic band in our DFT code (216 atoms): 183 s on one H100.", "HISS single point with a search for lower states in our DFT code, 3 runs (216 atoms): 48 to 50 s each on one H100.", "HISS single point with a search for lower states in our DFT code (212 atoms): 56 s on one H200.", "RPBE single point with a search for lower states in our DFT code, 3 runs (216 atoms): 10 to 11 s each on one H100.", "RPBE single point with a search for lower states in our DFT code (212 atoms): 116 s on 16 vCPUs (Intel Xeon).", "r²SCAN+rVV10 single point with a search for lower states in our DFT code, 3 runs (216 atoms): 11 to 12 s each on one H100.", "r²SCAN+rVV10 single point with a search for lower states in our DFT code (212 atoms): 106 s on 16 vCPUs (AMD EPYC).", "r²SCAN displacements of hydrogen in our DFT code, 3 runs (216 atoms): 406 to 453 s each on 16 vCPUs (Intel Xeon 6975P-C)."]}